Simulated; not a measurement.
{"formula": "Zn2TiO4", "space_group": "Fd-3m", "property": "orbital make-up of the electronic states", "method": {"name": "r²SCAN, with Löwdin's projections of the states", "program": "our DFT code", "known_error": "In our tests on 61 crystals, our DFT code and VASP agreed within 0.05 eV on a centre and 1 point on a share nine times in ten, but another choice of orbitals often changes a share by 10 to 60% of itself, and typically moves a centre by 0.1 eV, or by 0.3 for an early metal's d and 0.7 for a metal's p."}, "notes": ["Our DFT code projects the states on free atoms' orbitals, made orthogonal by Löwdin's method, and our own script averages over energy, so counts and shares are approximate.", "A shell's centre is the mean energy of the middle 80% of its filled states, over all its element's atoms, and its marks are the means around their 10% and 90% points. Its count includes its share of the bonds, so a formally empty shell has one too.", "What a shell has below the lowest energy that is counted, as in the 2s bands of N, O and F, is left out, so its count can be short.", "In our tests against measurement (in arXiv:1505.05245 and arXiv:2007.11150), r²SCAN put the d states of Zn and Cd 1.6 to 3.2 eV too high.", "Energies are from the valence-band top, and states are counted down to −12 eV, or −17 for Zn 3d. A shell may have gaps between its marks, so its centre is a mean and needn't be a level. Weight in a distant band can pull a mark far out, and the centre too.", "The shares of the highest filled and the lowest empty state are means over any states that are degenerate with them. Those within 0.3 eV can differ, since a flatter band nearby can outweigh that state.", "The rest of the states lies in shells that aren't named, such as most elements' outer s, or in no orbital, as between the atoms. Most metals' empty p shells aren't projected on, so their neighbours' counts and shares take in part of that weight.", "The remaining notes are on the crystal's structure and ground state.", "In a wide-gap oxide of Ti, V, Nb, Ta, Mo or W, the gap in r²SCAN is typically 0 to 15% below the measured edge of absorption, by our tests."], "caution": "The crystal's structure or ground state is in some doubt; see the notes after the results.", "values": {"filled_shells": {"Zn 3d": {"electrons_per_atom": 9.9, "centre_eV": -4.37, "lower_mark_eV": -5.4, "upper_mark_eV": -2.1}, "Ti 3d": {"electrons_per_atom": 2.0, "centre_eV": -3.01, "lower_mark_eV": -5.3, "upper_mark_eV": -1.1}, "O 2p": {"electrons_per_atom": 5.1, "centre_eV": -2.76, "lower_mark_eV": -5.3, "upper_mark_eV": -0.6}}, "shares_within_0.3_eV_of_the_valence_band_top_percent": {"O 2p": 80, "Zn 3d": 17, "Ti 3d": 2, "the rest": 1}, "shares_within_0.3_eV_of_the_conduction_band_bottom_percent": {"Ti 3d": 78, "O 2p": 10, "the rest": 12}, "shares_of_the_highest_filled_state_percent": {"O 2p": 82, "Zn 3d": 17, "the rest": 1}, "shares_of_the_lowest_empty_state_percent": {"Ti 3d": 79, "O 2p": 5, "the rest": 16}}, "structure": {"origin_choice": 2, "cell": {"a": 8.436}, "sites": [["Zn", "16c", 0, 0, 0], ["Ti", "8b", 0.375, 0.375, 0.375], ["O", "32e", 0.2491, 0.2491, 0.2491]], "relaxed_in": "r²SCAN", "starting_structure": "a calculated one from the Open Quantum Materials Database"}, "ground_state": {"method": "r²SCAN", "program": "our DFT code", "energy_above_hull_meV_per_atom": 52, "magnetic_order": "none"}, "notes_on_the_results": {"notes": ["The remaining notes are on the crystal's structure and ground state.", "Another structure of this formula, a measured one (COD 1544334) in space group P4_322, lies 39 meV per atom below the crystal."]}, "run_times": {"this_property": ["Our DFT code, r²SCAN single point with density of states (14 atoms, 5×5×5 k-mesh, 12×12×12 k-mesh for the density of states): 8 s on 16 vCPUs (AMD EPYC)."]}}